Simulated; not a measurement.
{"formula": "RbNaMg2Br6", "space_group": "C2/c", "property": "orbital make-up of the electronic states", "method": {"name": "r²SCAN+rVV10, with Löwdin's projections of the states", "program": "our DFT code", "known_error": "In our tests on 61 crystals, our DFT code and VASP agreed within 0.05 eV on a centre and 1 point on a share nine times in ten, but another choice of orbitals often changes a share by 10 to 60% of itself, and typically moves a centre by 0.1 eV, or by 0.3 for an early metal's d and 0.7 for a metal's p."}, "notes": ["Our DFT code projects the states on free atoms' orbitals, made orthogonal by Löwdin's method, and our own script averages over energy, so counts and shares are approximate.", "A shell's centre is the mean energy of the middle 80% of its filled states, over all its element's atoms, and its marks are the means around their 10% and 90% points. Its count includes its share of the bonds, so a formally empty shell has one too.", "Energies are from the valence-band top, and states are counted down to −17 eV. A shell may have gaps between its marks, so its centre is a mean and needn't be a level. Weight in a distant band can pull a mark far out, and the centre too.", "The shares of the highest filled and the lowest empty state are means over any states that are degenerate with them. Those within 0.3 eV can differ, since a flatter band nearby can outweigh that state.", "These states are calculated without spin–orbit coupling, which would split Br 4p and Rb 4p.", "The remaining notes are on the crystal's structure and ground state.", "The gap of a halide in r²SCAN+rVV10 is typically 25 to 35% too narrow, by our tests."], "caution": "Some of these results are doubtful; see the notes after them.", "structure": {"cell": {"a": 13.782, "b": 13.962, "c": 7.179, "beta": 97.31}, "sites": [["Rb", "4e", 0, 0.0963, 0.25], ["Na", "4e", 0, 0.7204, 0.25], ["Mg", "8f", 0.1933, 0.4165, 0.2847], ["Br", "8f", 0.118, 0.2819, 0.1041], ["Br", "8f", 0.127, 0.1049, 0.6804], ["Br", "8f", 0.142, 0.4274, 0.6141]], "relaxed_in": "r²SCAN+rVV10", "starting_structure": "a calculated one from the Alexandria database"}, "values": {"filled_shells": {"Rb 4p": {"electrons_per_atom": 6.0, "centre_eV": -9.02, "lower_mark_eV": -9.1, "upper_mark_eV": -9.0}, "Br 4p": {"electrons_per_atom": 5.8, "centre_eV": -1.35, "lower_mark_eV": -2.7, "upper_mark_eV": -0.5}}, "shares_within_0.3_eV_of_the_valence_band_top_percent": {"Br 4p": 99, "the rest": 1}, "shares_within_0.3_eV_of_the_conduction_band_bottom_percent": {"Br 4p": 5, "the rest": 95}, "shares_of_the_highest_filled_state_percent": {"Br 4p": 99, "the rest": 1}, "shares_of_the_lowest_empty_state_percent": {"Br 4p": 3, "the rest": 97}}, "ground_state": {"method": "r²SCAN+rVV10", "program": "our DFT code", "energy_above_hull_meV_per_atom": 96, "magnetic_order": "none"}, "notes_on_the_results": {"notes": ["The highest energy at which Rb 4p holds most of the states is −8.96 eV, and the next band begins 5.50 eV above that.", "The rest of the states lies in shells that aren't named, such as most elements' outer s, or in no orbital, as between the atoms. At the conduction-band bottom it is so large that the named shells are a poor description. Most metals' empty p shells aren't projected on, so their neighbours' counts and shares take in part of that weight."]}, "run_times": {"this_property": ["Our DFT code, r²SCAN+rVV10 single point with density of states (20 atoms, 36 k-points, 288-point k-mesh for the density of states): 77 s on 16 vCPUs (Intel Xeon)."]}}